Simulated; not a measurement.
{"formula": "Rb2PdP2", "space_group": "Cmcm", "property": "orbital make-up of the electronic states", "method": {"name": "r²SCAN+rVV10, with Löwdin's projections of the states", "program": "our DFT code", "known_error": "In our tests on 61 crystals, our DFT code and VASP agreed within 0.05 eV on a centre and 1 point on a share nine times in ten, but another choice of orbitals often changes a share by 10 to 60% of itself, and typically moves a centre by 0.1 eV, or by 0.3 for an early metal's d and 0.7 for a metal's p."}, "notes": ["Our DFT code projects the states on free atoms' orbitals, made orthogonal by Löwdin's method, and our own script averages over energy, so counts and shares are approximate.", "A shell's centre is the mean energy of the middle 80% of its filled states, over all its element's atoms, and its marks are the means around their 10% and 90% points. Its count includes its share of the bonds, so a formally empty shell has one too.", "Energies are from the valence-band top, and states are counted down to −12 eV, or −17 for Rb 4p and P 3p. A shell may have gaps between its marks, so its centre is a mean and needn't be a level. Weight in a distant band can pull a mark far out, and the centre too.", "The shares of the highest filled and the lowest empty state are means over any states that are degenerate with them. Those within 0.3 eV can differ, since a flatter band nearby can outweigh that state.", "The rest of the states lies in shells that aren't named, such as most elements' outer s, or in no orbital, as between the atoms. Most metals' empty p shells aren't projected on, so their neighbours' counts and shares take in part of that weight.", "These states are calculated without spin–orbit coupling, which would split Rb 4p.", "The remaining notes are on the crystal's structure and ground state.", "The gap in r²SCAN+rVV10 is typically 20 to 30% too narrow, by our tests."], "values": {"filled_shells": {"Rb 4p": {"electrons_per_atom": 6.0, "centre_eV": -12.16, "lower_mark_eV": -12.6, "upper_mark_eV": -11.8}, "Pd 4d": {"electrons_per_atom": 9.2, "centre_eV": -2.7, "lower_mark_eV": -4.7, "upper_mark_eV": -1.1}, "P 3p": {"electrons_per_atom": 3.9, "centre_eV": -2.75, "lower_mark_eV": -6.5, "upper_mark_eV": -0.5}}, "shares_within_0.3_eV_of_the_valence_band_top_percent": {"P 3p": 46, "Pd 4d": 46, "the rest": 8}, "shares_within_0.3_eV_of_the_conduction_band_bottom_percent": {"P 3p": 66, "Pd 4d": 12, "the rest": 22}, "shares_of_the_highest_filled_state_percent": {"Pd 4d": 67, "P 3p": 27, "the rest": 6}, "shares_of_the_lowest_empty_state_percent": {"P 3p": 66, "Pd 4d": 9, "the rest": 24}}, "structure": {"cell": {"a": 6.526, "b": 14.4, "c": 5.987}, "sites": [["Rb", "4c", 0, 0.2113, 0.25], ["Rb", "4c", 0, 0.5826, 0.25], ["Pd", "4a", 0, 0, 0], ["P", "8g", 0.1662, 0.8929, 0.25]], "relaxed_in": "r²SCAN+rVV10", "starting_structure": "a calculated one from the Materials Project"}, "ground_state": {"method": "r²SCAN+rVV10", "program": "our DFT code", "energy_above_hull_meV_per_atom": 0, "magnetic_order": "none"}, "notes_on_the_results": {"notes": ["The highest energy at which Rb 4p holds most of the states is −11.65 eV, and the next band begins 2.90 eV above that."]}, "run_times": {"this_property": ["Our DFT code, r²SCAN+rVV10 single point with density of states (10 atoms, 5×5×5 k-mesh, 10×10×10 k-mesh for the density of states): 41 s on 16 vCPUs (Intel Xeon)."]}}